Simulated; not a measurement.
{"formula": "La6InBi", "space_group": "P4/mmm", "property": "plasma frequency and Fermi velocity", "method": {"name": "r²SCAN", "program": "The DFT code and BoltzTraP2 26.3.1", "known_error": "In our tests on 28 metals, its plasma frequencies missed the measured ones by 13% in the median and were mostly too high, most of all in the magnets Fe and FeSn, at 1.7 and 2.6 times the measured."}, "notes": ["BoltzTraP2 interpolated the bands from 500 irreducible k-points. The sums over the Fermi surface are at 300 K, without spin–orbit coupling. The plasma frequency is Drude's, unscreened. All electrons are taken to have one mean free path λ, which isn't calculated. Correlations that make electrons heavier are left out.", "These are the figures of the magnetic order that is given, and can change much with that order."], "caution": "The crystal's structure or ground state is in some doubt; see the notes after the results.", "values": {"plasma_frequency_eV": 3.35, "rms_fermi_velocity_1e5_m_per_s": 3.44, "resistivity_times_mean_free_path_1e-16_ohm_m2": 16.2, "lowest_plasma_frequency_eV": 3.16, "highest_plasma_frequency_eV": 3.45, "resistivity_times_mean_free_path_along_best_axis_1e-16_ohm_m2": 15.5, "resistivity_times_mean_free_path_along_worst_axis_1e-16_ohm_m2": 18.0, "spin_polarisation_of_current_percent": 12}, "structure": {"cell": {"a": 5.085, "c": 10.133}, "sites": [["La", "1a", 0, 0, 0], ["La", "1b", 0, 0, 0.5], ["La", "4i", 0, 0.5, 0.2486], ["In", "1c", 0.5, 0.5, 0], ["Bi", "1d", 0.5, 0.5, 0.5]], "relaxed_in": "r²SCAN", "starting_structure": "a calculated one from the Alexandria database"}, "ground_state": {"method": "r²SCAN", "program": "dft", "energy_above_hull_meV_per_atom": 44, "magnetic_order": "ferromagnetic", "kind_of_order_is_decided_in_this_method": false}, "notes_on_the_results": {"notes": ["The plasma frequency is 3.45 eV in the ab plane and 3.16 along c, with a root mean square of 3.35.", "The resistivity times λ is 15.5 × 10⁻¹⁶ Ω m² in the ab plane and 18.0 along c, with a harmonic mean of 16.2.", "The mean plasma frequency is 2.51 eV for the majority spin and 2.23 eV for the minority spin, which add in squares. In these sums the two spins have 0.57 and 0.62 states per eV and atom, with root-mean-square velocities of 3.71 and 3.17 × 10⁵ m/s. With one relaxation time, the current's spin polarisation is 12%, in favour of the majority spin.", "The remaining notes are on the crystal's structure and ground state.", "The magnetic order is undecided, since the lowest states are too close to rank with confidence. DFT often gives a metal weak moments that the real one lacks, so this one's may not be real."]}, "run_times": {"this_property": ["r²SCAN single point with band energies, 7 runs (8 atoms, 392 k-points, spin-polarised): from 20 s (bands at 40 k-points) to 61 s (bands at 320 k-points) on 16 vCPUs (AMD EPYC), summing to 5.0 min.", "BoltzTraP2, band interpolation and Boltzmann transport, 4 runs (8 atoms): from 5 s (17 bands, 40 irreducible k-points) to 9 s (18 bands, 500 irreducible k-points) on 4 vCPUs (AMD EPYC), summing to 27 s.", "Together these used 82 vCPU-minutes."]}}